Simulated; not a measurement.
{"material": "amorphous Si₆₃Ca₃₇ oxide", "family": "silicate glasses and oxynitrides", "design": {"base": "Si", "second": "Ca", "second_percent": 37, "third": null, "third_percent": 0, "fourth": null, "fourth_percent": 0, "nitrogen": 0}, "nominal_atomic_percent": {"Ca": 14.07, "O": 61.98, "Si": 23.95}, "method": "One cell of this glass, which learned potentials quenched from the melt and DFT then relaxed. One cell's values scatter about the glass's. Springs kept the hot anions from pairing. So fast a quench leaves more disorder than a real glass has, and the composition may really crystallise or unmix. VASP then calculated the cells in r²SCAN+rVV10 at one k-point, without spin. A learned potential proposes how the ions follow a strain or a field, and directions in which it slides are pinned. That can leave one cell's modulus a fifth too high. The moduli are Voigt's averages, an upper bound. Neighbours are counted within 1.32 times the cation's usual distance to its three nearest anions, and their means are over the cations. The mean bond length averages each kind of bond's median. The formation energy is from the elements' crystals and molecules, with no correction. The electrons' responses are plain r²SCAN's. The spectrum is of independent electrons on a finer mesh, with the empty bands raised by HSE06's shift. Tauc's line is fitted where α is 30,000 to 200,000 per cm, and no gap is given where it ends well below the cells' lowest transitions. The index is at 633 nm, from ε∞ in a finite field, with that spectrum's dispersion.", "check_against_measurements": {"summary": "Against measurements on dense films and bulk glasses of oxides and oxynitrides, this method's mean error, and its root-mean-square error in a change, were: density 1% low and 5% (45 cases); Young's modulus 18% low and 21% (29 cases); index 1% high and 3% (34 cases); dielectric constant κ 3% low and 37% (76 cases); Tauc gap 13% low and 23% (31 cases, and 1 with no value). Over amorphous materials of all sorts, they were 1% high and 2% for 50 bond lengths, and 1% high and 13% for 53 coordination numbers. No formation energy or thermal conductivity was compared.", "properties": {"density": {"bar": "met", "least_change_taken_as_resolved": "12%"}, "Young's modulus": {"bar": "missed, with an error in a change of 21% (23% among films), against a bar of 11% and 64% for predicting no change", "least_change_taken_as_resolved": "26%"}, "refractive index": {"bar": "missed, with an error in a change of 4.1% among films, against a bar of 3.5% and 19% for predicting no change", "least_change_taken_as_resolved": "7%"}, "dielectric constant κ": {"bar": "missed, with an error in a change of 37% (45% among films), against a bar of 15% and 90% for predicting no change", "least_change_taken_as_resolved": "57%"}, "Tauc gap": {"bar": "missed, with an error in a change of 23%, against a bar of 9% and 39% for predicting no change", "least_change_taken_as_resolved": "26%"}, "mean bond length": {"bar": "missed, with an error in a change of 2.7% among films, against a bar of 2% and 22% for predicting no change", "least_change_taken_as_resolved": "4%"}, "mean coordination number": {"bar": "missed, with an error in a change of 13% (15% among films), against a bar of 10% and 69% for predicting no change", "least_change_taken_as_resolved": "17%"}}}, "atoms_in_the_cell": {"Ca": 14, "O": 62, "Si": 24}, "density_g_per_cm3": 2.717, "youngs_modulus_gpa": 67.46, "mean_coordination": 4.789, "mean_bond_length_angstrom": 1.995, "formation_energy_ev_per_atom": -3.144, "static_dielectric_constant": 7.197, "refractive_index": 1.604, "tauc_gap_ev": 6.34, "bulk_modulus_gpa": 44.122, "shear_modulus_gpa": 27.089, "electronic_dielectric_constant": 2.534, "hse06_gap_between_levels_at_gamma_ev": 5.926, "failures": [], "structure_from_the_learned_potential": {"cubic_cell_side_angstrom": 11.201, "positions_angstrom": {"Ca": [[8.115, 10.018, 3.144], [8.784, 8.569, 8.305], [9.555, 5.79, 10.756], [0.077, 10.495, 0.164], [10.136, 2.266, 1.405], [2.542, 1.251, 8.629], [4.563, 3.385, 10.493], [6.358, 6.088, 4.264], [3.044, 6.733, 4.701], [9.582, 1.233, 7.098], [6.473, 6.45, 9.838], [7.186, 2.002, 3.652], [4.806, 10.44, 4.081], [1.61, 4.298, 1.881]], "O": [[9.204, 0.979, 3.357], [9.781, 8.031, 5.752], [4.387, 5.655, 10.07], [6.145, 4.67, 2.202], [6.567, 7.74, 8.038], [4.826, 0.61, 0.206], [2.225, 0.204, 10.677], [8.121, 3.042, 1.852], [2.2, 10.058, 8.253], [10.351, 10.055, 4.126], [9.729, 5.914, 4.048], [6.243, 9.057, 5.811], [7.915, 7.649, 3.232], [6.629, 4.547, 7.576], [2.315, 3.159, 9.819], [10.908, 5.758, 6.42], [1.464, 8.6, 1.797], [0.272, 3.199, 6.189], [7.34, 0.954, 0.202], [5.028, 1.867, 8.829], [8.232, 7.745, 10.709], [3.74, 8.378, 3.292], [8.266, 6.028, 6.185], [6.106, 10.991, 7.516], [3.603, 9.902, 1.25], [7.274, 4.596, 10.953], [2.367, 2.969, 4.68], [10.897, 9.356, 9.005], [8.554, 10.368, 6.819], [0.284, 1.108, 4.788], [10.436, 7.349, 2.076], [8.281, 10.216, 9.909], [0.508, 9.624, 6.43], [0.343, 0.589, 7.95], [2.74, 7.691, 9.421], [6.948, 0.023, 4.876], [0.354, 4.492, 8.628], [5.037, 6.774, 5.901], [4.198, 9.825, 9.851], [0.744, 8.047, 4.322], [6.2, 0.156, 2.473], [6.873, 3.976, 4.96], [8.635, 5.971, 8.76], [9.878, 1.06, 10.627], [8.605, 5.588, 1.682], [4.541, 3.341, 6.134], [4.214, 5.274, 3.664], [3.883, 0.852, 5.239], [4.78, 2.709, 3.555], [0.176, 3.289, 3.32], [3.482, 7.286, 0.741], [9.293, 3.864, 7.349], [1.78, 5.633, 10.661], [9.192, 9.735, 1.126], [1.576, 6.193, 2.891], [6.585, 9.647, 0.584], [4.142, 8.657, 7.393], [3.753, 3.799, 1.389], [0.025, 3.97, 0.03], [7.811, 1.354, 8.871], [0.246, 0.433, 2.139], [6.801, 2.124, 6.761]], "Si": [[6.311, 1.289, 8.099], [3.13, 8.466, 1.813], [3.614, 10.762, 11.076], [5.529, 7.965, 6.85], [3.346, 9.023, 8.731], [3.145, 6.544, 10.515], [1.145, 4.207, 10.065], [10.683, 0.387, 3.531], [8.408, 0.636, 10.224], [0.579, 10.194, 7.978], [7.489, 4.379, 1.316], [6.152, 3.553, 6.309], [10.963, 9.012, 5.189], [8.16, 5.09, 7.533], [9.699, 6.425, 5.56], [10.878, 4.319, 7.18], [4.647, 4.122, 2.668], [0.718, 7.506, 2.748], [9.093, 6.704, 2.756], [8.112, 9.245, 0.061], [7.039, 10.451, 6.268], [6.198, 0.032, 0.89], [3.883, 2.394, 4.931], [0.765, 2.678, 4.665]]}}, "structure_relaxed_by_dft": {"cubic_cell_side_angstrom": 11.082, "positions_angstrom": {"Ca": [[7.993, 9.917, 3.043], [8.604, 8.433, 8.181], [9.948, 6.098, 10.688], [0.094, 10.538, 0.086], [9.936, 2.324, 1.389], [2.52, 1.264, 8.424], [4.644, 3.321, 10.337], [6.215, 6.195, 4.247], [2.945, 6.644, 4.749], [9.563, 1.219, 6.855], [6.494, 6.318, 10.098], [7.099, 1.98, 3.82], [4.578, 10.505, 3.824], [1.648, 4.051, 1.957]], "O": [[9.071, 0.944, 3.464], [9.6, 7.912, 5.58], [4.364, 5.584, 9.955], [6.112, 4.786, 2.292], [6.411, 7.473, 8.253], [4.765, 0.708, 0.184], [2.192, 0.253, 10.546], [7.952, 2.992, 1.991], [2.193, 9.954, 8.144], [10.318, 9.898, 3.975], [9.275, 5.777, 3.981], [6.527, 8.59, 5.959], [7.727, 7.596, 2.948], [6.566, 4.354, 7.648], [2.333, 3.14, 9.668], [10.784, 5.644, 6.224], [1.438, 8.469, 1.747], [0.387, 3.121, 6.221], [7.275, 1.101, 0.062], [4.945, 1.759, 8.609], [8.282, 7.771, 10.588], [3.696, 8.291, 3.297], [8.185, 6.01, 6.406], [6.111, 10.755, 7.39], [3.558, 9.895, 1.322], [6.769, 4.192, 10.895], [2.315, 3.0, 4.473], [10.789, 9.105, 8.893], [8.563, 10.273, 6.619], [0.297, 1.078, 4.778], [10.302, 7.139, 1.996], [8.25, 10.21, 9.721], [0.523, 9.423, 6.327], [0.289, 0.502, 7.873], [2.73, 7.611, 9.263], [6.689, 10.814, 4.741], [0.369, 4.551, 8.561], [4.922, 6.557, 6.019], [4.172, 9.729, 9.802], [0.716, 7.836, 4.246], [6.174, 0.338, 2.402], [6.767, 4.114, 4.969], [8.571, 5.69, 8.98], [9.798, 1.209, 10.418], [8.471, 5.497, 1.395], [4.399, 3.412, 6.112], [4.115, 5.25, 3.675], [3.75, 0.905, 5.244], [4.772, 2.712, 3.568], [0.011, 3.301, 3.379], [3.531, 7.287, 0.698], [9.229, 3.772, 7.286], [1.738, 5.646, 10.558], [9.191, 9.777, 1.083], [1.575, 6.026, 2.789], [6.593, 9.679, 0.566], [4.209, 8.65, 7.306], [3.793, 3.756, 1.375], [0.089, 3.922, 0.087], [7.743, 1.407, 8.586], [0.24, 0.561, 2.099], [6.604, 2.049, 6.459]], "Si": [[6.231, 1.222, 7.853], [3.11, 8.4, 1.805], [3.577, 10.709, 10.978], [5.516, 7.714, 6.955], [3.364, 8.953, 8.63], [3.146, 6.494, 10.384], [1.176, 4.176, 9.979], [10.574, 0.392, 3.496], [8.346, 0.767, 9.972], [0.565, 9.996, 7.877], [7.31, 4.252, 1.302], [6.025, 3.595, 6.268], [10.833, 8.852, 5.079], [8.081, 4.943, 7.67], [9.479, 6.3, 5.49], [10.793, 4.279, 7.123], [4.636, 4.138, 2.673], [0.709, 7.328, 2.665], [8.871, 6.561, 2.587], [8.113, 9.277, 0.018], [7.017, 10.155, 6.156], [6.181, 0.193, 0.826], [3.809, 2.445, 4.9], [0.727, 2.664, 4.644]]}}, "run_times": ["melt and quench on the learned potential PET-MAD-S 1.6, 6 runs (100 atoms): 3,777 to 4,693 s each on 4 vCPUs (Intel Xeon).", "r²SCAN+rVV10 relaxation in VASP, 6 runs (100 atoms): 289 to 937 s each on 16 vCPUs (AMD EPYC, Intel Xeon).", "r²SCAN response to a field in VASP, 4 runs (100 atoms): 922 to 1,825 s each on 16 vCPUs (AMD EPYC, Intel Xeon).", "r²SCAN+rVV10 force constants in VASP, 4 runs (100 atoms): 469 to 948 s each on 16 vCPUs (AMD EPYC, Intel Xeon).", "r²SCAN+rVV10 elastic constants in VASP, 6 runs (100 atoms): 632 to 1,237 s each on 16 vCPUs (AMD EPYC, Intel Xeon).", "HSE06 levels in VASP, 4 runs (100 atoms): 163 to 268 s each on 16 vCPUs (AMD EPYC, Intel Xeon).", "r²SCAN optical spectrum in VASP, 4 runs (100 atoms): 500 to 573 s each on 16 vCPUs (Intel Xeon)."]}